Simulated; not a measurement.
{"formula": "Sc4Ir3Zn", "space_group": "R-3m", "property": "surface energy and work function", "of": {"face": "(0 0 0 1)", "termination": "half a plane of Zn, with Sc at 0.98 Å beneath it as cut"}, "method": {"name": "r²SCAN on a slab", "program": "dft", "known_error": "In our r²SCAN tests, work functions were 0.2 eV too low on average and up to 0.7 (37 faces of 16 crystals), and five elements' mean surface energies within 21% of measurement; compounds' are untested."}, "notes": ["The surface stress is rough: in our test on one face of a metal, it went from 0.8 to 1.9 N/m with the mesh and the thickness.", "The cut leaves half of one plane on each side, and a face that ends in a whole plane can have very different values.", "The cut breaks 22.2 Sc–Zn (2.81 to 2.85 Å), 16.6 Ir–Zn (3.22 Å), 16.6 Sc–Sc (3.29 Å) and 11.1 Sc–Ir (2.83 Å) bonds per nm², for the two new faces together.", "The slab is bare and stoichiometric. A learned potential (PET-OMat) chose its cut and starting positions, from which r²SCAN relaxed it. A reconstruction may have been missed, and no other thickness was tried.", "The values leave out spin–orbit coupling."], "caution": "The crystal's structure or ground state is in some doubt; see the notes after the results.", "structure": {"cell": {"a": 4.565, "c": 22.512}, "sites": [["Sc", "6c", 0, 0, 0.1231], ["Sc", "6c", 0, 0, 0.3735], ["Ir", "3a", 0, 0, 0], ["Ir", "6c", 0, 0, 0.2489], ["Zn", "3b", 0, 0, 0.5]], "relaxed_in": "r²SCAN", "starting_structure": "a guess, made by putting other elements into another crystal's structure, and relaxing or resizing it with learned potentials", "slab": {"atoms": 32, "thickness_A": 15.0, "surface_cell": {"a": 4.57, "b": 7.91, "gamma": 90.0}}}, "values": {"surface_energy_J_per_m2": 1.52, "work_function_eV": 3.3, "tensile_surface_stress_averaged_over_directions_N_per_m": 2.2, "outer_atoms_move_out_from_slab_middle_A": {"Zn": -0.33}}, "ground_state": {"method": "r²SCAN", "program": "dft", "energy_above_hull_meV_per_atom": 0, "magnetic_order": "none"}, "notes_on_the_results": {"notes": ["Another cut of this face gives 1.62 J/m², as the mean of its two sides.", "The remaining notes are on the crystal's structure and ground state.", "Learned potentials relaxed some other structures of this formula and put them higher, and DFT didn't calculate them, so one may still be lower."]}, "run_times": {"this_property": ["The learned potential PET-OMat, first guess at the structure, which DFT may not use (8 atoms): 10 s on 4 vCPUs (AMD EPYC).", "The learned potential PET-OMat, screening and relaxations of candidate slabs, 3 runs (at most 112 atoms): from 41 s (1 face) to 3.8 min (15 faces) on 16 vCPUs, summing to 5.6 min.", "r²SCAN relaxation in a fixed cell, 7 runs (cell with vacuum): from 18 s (16 atoms, 64 k-points, 5 steps) to 6.1 min (48 atoms, 20 k-points, 7 steps) on 16 vCPUs (Intel Xeon), summing to 15 min.", "r²SCAN single point, 3 runs: from 78 s (16 atoms, 144 k-points, cell with vacuum) to 3.3 min (8 atoms, 1,428 k-points) on 4 vCPUs (Intel Xeon), summing to 6.3 min.", "r²SCAN single point, 10 runs: from 45 s (8 atoms, 1,512 k-points) to 6.2 min (48 atoms, 42 k-points, cell with vacuum) on 16 vCPUs (Intel Xeon), summing to 21 min.", "Together these used 12 vCPU-hours.", "These runs were for 7 cuts of its faces together."]}}